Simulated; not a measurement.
{"formula": "Bi2V3(PO4)6", "space_group": "P1", "property": "electric field gradients and quadrupole couplings", "method": {"name": "r²SCAN+U (U = 1 eV on V)", "program": "dft", "known_error": "In our tests on 74 crystals, none a known magnet or with a U, 83 quadrupole couplings lay typically 10% from the measured ones, but small ones can be far off, and in four salts with nearly degenerate d orbitals Fe's Mössbauer splittings were mostly 1.6 to 3 times too large."}, "notes": ["The gradients are for atoms at rest. Vzz is the tensor's principal value of largest size. A coupling is the size of eQVzz/h, for the isotope's tabulated quadrupole moment Q (Stone, IAEA, INDC(NDS)-0833, 2021, and for Bi arXiv:2503.19488). A site's number counts its element's sites in the structure's order. The gradients are calculated with harder PAW data than usual, which can change the gradients at elements other than Bi by about a tenth.", "Spin–orbit coupling is left out, which can move the gradients at and beside Bi. In our tests it moved some heavy elements' by next to nothing, and Bi's in Bi₂Se₃ by over half.", "The gradients are those of the magnetic state, whose order, uneven filling of the orbitals or slight distortion can give a site a gradient or an asymmetry that the structure's symmetry forbids. Where it makes a site's atoms differ, the largest is given. An NQR line leaves out the hyperfine field of that order, which would split it.", "The remaining notes are on the crystal's structure and ground state.", "In our tests on oxides, the gap in r²SCAN with a U missed measured ones by 0.5 eV on average, and was about as often too wide as too narrow.", "r²SCAN+U can choose the wrong magnetic order, or give one to a crystal that really has none.", "With a U, an order of the d orbitals can distort a crystal far more than it really does."], "caution": "Some of these results are doubtful; see the notes after them.", "values": {"sites": {"Bi1": {"Vzz_1e21_V_per_m2": 3.08, "asymmetry": 0.93, "Vzz_axis": "at 76° to its shortest bond (to O)", "isotope": "209Bi", "quadrupole_coupling_size_MHz": 31.5, "highest_NQR_line_MHz": 4.86}, "Bi2": {"Vzz_1e21_V_per_m2": -19.1, "asymmetry": 0.12, "Vzz_axis": "at 51° to its shortest bond (to O)", "isotope": "209Bi", "quadrupole_coupling_size_MHz": 195, "highest_NQR_line_MHz": 32.5}, "V1": {"Vzz_1e21_V_per_m2": -8.5, "asymmetry": 0.09, "isotope": "51V", "quadrupole_coupling_size_MHz": 10.7, "highest_NQR_line_MHz": 2.29}, "V2": {"Vzz_1e21_V_per_m2": 6.86, "asymmetry": 0.4, "isotope": "51V", "quadrupole_coupling_size_MHz": 8.62, "highest_NQR_line_MHz": 1.82}, "V3": {"Vzz_1e21_V_per_m2": -0.5, "asymmetry": 0.34, "isotope": "51V", "quadrupole_coupling_size_MHz": 0.623, "highest_NQR_line_MHz": 0.132}, "P1": {"Vzz_1e21_V_per_m2": -1.68, "asymmetry": 0.5}, "P2": {"Vzz_1e21_V_per_m2": -4.05, "asymmetry": 0.95}, "P3": {"Vzz_1e21_V_per_m2": 1.32, "asymmetry": 0.21}, "P4": {"Vzz_1e21_V_per_m2": -4.21, "asymmetry": 0.77}, "P5": {"Vzz_1e21_V_per_m2": -1.91, "asymmetry": 0.85}, "P6": {"Vzz_1e21_V_per_m2": -4.87, "asymmetry": 0.47}, "O1": {"Vzz_1e21_V_per_m2": 10.3, "asymmetry": 0.12, "isotope": "17O", "quadrupole_coupling_size_MHz": 6.37, "highest_NQR_line_MHz": 1.91}, "O2": {"Vzz_1e21_V_per_m2": 7.89, "asymmetry": 0.36, "isotope": "17O", "quadrupole_coupling_size_MHz": 4.88, "highest_NQR_line_MHz": 1.43}, "O3": {"Vzz_1e21_V_per_m2": 8.18, "asymmetry": 0.05, "isotope": "17O", "quadrupole_coupling_size_MHz": 5.07, "highest_NQR_line_MHz": 1.52}, "O4": {"Vzz_1e21_V_per_m2": 8.49, "asymmetry": 0.84, "isotope": "17O", "quadrupole_coupling_size_MHz": 5.25, "highest_NQR_line_MHz": 1.43}, "O5": {"Vzz_1e21_V_per_m2": 10.3, "asymmetry": 0.18, "isotope": "17O", "quadrupole_coupling_size_MHz": 6.4, "highest_NQR_line_MHz": 1.91}, "O6": {"Vzz_1e21_V_per_m2": 11.2, "asymmetry": 0.26, "isotope": "17O", "quadrupole_coupling_size_MHz": 6.94, "highest_NQR_line_MHz": 2.05}, "O7": {"Vzz_1e21_V_per_m2": 8.08, "asymmetry": 0.39, "isotope": "17O", "quadrupole_coupling_size_MHz": 5.0, "highest_NQR_line_MHz": 1.46}, "O8": {"Vzz_1e21_V_per_m2": 8.72, "asymmetry": 0.96, "isotope": "17O", "quadrupole_coupling_size_MHz": 5.4, "highest_NQR_line_MHz": 1.44}, "O9": {"Vzz_1e21_V_per_m2": 10.3, "asymmetry": 0.23, "isotope": "17O", "quadrupole_coupling_size_MHz": 6.36, "highest_NQR_line_MHz": 1.89}, "O10": {"Vzz_1e21_V_per_m2": 9.41, "asymmetry": 0.49, "isotope": "17O", "quadrupole_coupling_size_MHz": 5.83, "highest_NQR_line_MHz": 1.68}, "O11": {"Vzz_1e21_V_per_m2": 9.66, "asymmetry": 0.2, "isotope": "17O", "quadrupole_coupling_size_MHz": 5.98, "highest_NQR_line_MHz": 1.78}, "O12": {"Vzz_1e21_V_per_m2": 10.7, "asymmetry": 0.28, "isotope": "17O", "quadrupole_coupling_size_MHz": 6.61, "highest_NQR_line_MHz": 1.95}, "O13": {"Vzz_1e21_V_per_m2": 8.93, "asymmetry": 0.37, "isotope": "17O", "quadrupole_coupling_size_MHz": 5.53, "highest_NQR_line_MHz": 1.62}, "O14": {"Vzz_1e21_V_per_m2": 10.9, "asymmetry": 0.24, "isotope": "17O", "quadrupole_coupling_size_MHz": 6.78, "highest_NQR_line_MHz": 2.01}, "O15": {"Vzz_1e21_V_per_m2": 9.23, "asymmetry": 0.05, "isotope": "17O", "quadrupole_coupling_size_MHz": 5.71, "highest_NQR_line_MHz": 1.71}, "O16": {"Vzz_1e21_V_per_m2": 7.82, "asymmetry": 0.38, "isotope": "17O", "quadrupole_coupling_size_MHz": 4.84, "highest_NQR_line_MHz": 1.41}, "O17": {"Vzz_1e21_V_per_m2": 10.0, "asymmetry": 0.33, "isotope": "17O", "quadrupole_coupling_size_MHz": 6.21, "highest_NQR_line_MHz": 1.82}, "O18": {"Vzz_1e21_V_per_m2": 8.15, "asymmetry": 0.07, "isotope": "17O", "quadrupole_coupling_size_MHz": 5.05, "highest_NQR_line_MHz": 1.51}, "O19": {"Vzz_1e21_V_per_m2": 8.9, "asymmetry": 0.27, "isotope": "17O", "quadrupole_coupling_size_MHz": 5.51, "highest_NQR_line_MHz": 1.63}, "O20": {"Vzz_1e21_V_per_m2": 8.18, "asymmetry": 0.1, "isotope": "17O", "quadrupole_coupling_size_MHz": 5.06, "highest_NQR_line_MHz": 1.52}, "O21": {"Vzz_1e21_V_per_m2": 9.95, "asymmetry": 0.21, "isotope": "17O", "quadrupole_coupling_size_MHz": 6.16, "highest_NQR_line_MHz": 1.83}, "O22": {"Vzz_1e21_V_per_m2": 9.11, "asymmetry": 0.05, "isotope": "17O", "quadrupole_coupling_size_MHz": 5.64, "highest_NQR_line_MHz": 1.69}, "O23": {"Vzz_1e21_V_per_m2": 8.68, "asymmetry": 0.88, "isotope": "17O", "quadrupole_coupling_size_MHz": 5.37, "highest_NQR_line_MHz": 1.45}, "O24": {"Vzz_1e21_V_per_m2": 9.26, "asymmetry": 0.08, "isotope": "17O", "quadrupole_coupling_size_MHz": 5.73, "highest_NQR_line_MHz": 1.72}}}, "structure": {"cell": {"a": 8.376, "b": 8.407, "c": 8.899, "alpha": 62.23, "beta": 62.16, "gamma": 60.17}, "sites": [["Bi", "1a", 0, 0, 0], ["Bi", "1a", 0.4805, 0.4729, 0.5691], ["V", "1a", 0.1564, 0.1446, 0.5477], ["V", "1a", 0.6448, 0.6329, 0.083], ["V", "1a", 0.842, 0.836, 0.4798], ["P", "1a", 0.0192, 0.4528, 0.7627], ["P", "1a", 0.2285, 0.9282, 0.2634], ["P", "1a", 0.4601, 0.7545, 0.769], ["P", "1a", 0.5787, 0.2228, 0.263], ["P", "1a", 0.7615, 0.0124, 0.7667], ["P", "1a", 0.9431, 0.5786, 0.2568], ["O", "1a", 0.022, 0.3955, 0.3912], ["O", "1a", 0.0807, 0.6579, 0.085], ["O", "1a", 0.094, 0.8073, 0.3446], ["O", "1a", 0.1003, 0.2488, 0.7469], ["O", "1a", 0.1845, 0.0125, 0.4028], ["O", "1a", 0.1862, 0.5078, 0.7264], ["O", "1a", 0.1911, 0.0642, 0.0879], ["O", "1a", 0.2547, 0.8933, 0.761], ["O", "1a", 0.3979, 0.1818, 0.4017], ["O", "1a", 0.4337, 0.7754, 0.2465], ["O", "1a", 0.4853, 0.7087, 0.9469], ["O", "1a", 0.5115, 0.5689, 0.7371], ["O", "1a", 0.5452, 0.4275, 0.248], ["O", "1a", 0.5777, 0.1778, 0.7273], ["O", "1a", 0.5898, 0.8678, 0.6217], ["O", "1a", 0.6499, 0.186, 0.0885], ["O", "1a", 0.716, 0.8652, 0.9472], ["O", "1a", 0.752, 0.0887, 0.3454], ["O", "1a", 0.7935, 0.5494, 0.2229], ["O", "1a", 0.8109, 0.748, 0.3424], ["O", "1a", 0.8699, 0.4629, 0.9437], ["O", "1a", 0.8754, 0.909, 0.6232], ["O", "1a", 0.9025, 0.0916, 0.7506], ["O", "1a", 0.9175, 0.5839, 0.6189]], "relaxed_in": "r²SCAN+U (U = 1 eV on V)", "starting_structure": "a calculated one from the Alexandria database"}, "ground_state": {"method": "r²SCAN+U", "program": "dft", "energy_above_hull_meV_per_atom": 68, "magnetic_order": "ferromagnetic", "kind_of_order_is_decided_in_this_method": false}, "notes_on_the_results": {"notes": ["By Löwdin's projections, Bi1's p orbital along the axis of Vzz holds 0.45 electrons, and the two across it 0.46 each on average; Bi2's p orbital along the axis of Vzz holds 0.52 electrons, and the two across it 0.44 each on average. These counts move charge from anions to cations, so they compare only between sites with like neighbours, and to about 0.03 electron. In our tests an imbalance of under 0.2 electron followed the gradient poorly.", "Where the asymmetry is near 1, Vzz's sign and axis say little.", "The remaining notes are on the crystal's structure and ground state.", "The crystal's relaxation began in space group R3 with 35 atoms in the primitive cell, and didn't keep that symmetry.", "The magnetic order is undecided, since the lowest states are too close to rank with confidence.", "The gap depends on the order: in r²SCAN+U and on the same k-points, another state, with opposed spins and no net moment, has a gap that is 0.06 eV wider.", "The electrons with a U may settle in several states, and this is the lowest that a search found in this cell."]}, "run_times": {"this_property": ["r²SCAN+U single point with electric field gradients (35 atoms, 144 k-points, spin-polarised, 800 eV cutoff): 13 min on 16 vCPUs (AMD EPYC).", "r²SCAN+U single point (35 atoms, 144 k-points, spin-polarised): 5.8 min on 16 vCPUs (AMD EPYC).", "Together these used 5.0 vCPU-hours."]}}